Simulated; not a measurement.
{"subject": "Diffusion of one Co adatom on Cu(100) with Pd in a quarter of its top layer", "series": ["Adatoms on Cu(100) with Pd in a quarter of its top layer, in which the adatom changes", "Co adatoms on Cu(100), with a solute in a quarter of its top layer, in which the solute changes"], "substrate": "The cell has Cu₇₆Pd₄ and one adatom, in 10.07 × 10.07 Å at 90°, and is 22.6 Å high. It was cut from the fcc crystal (a = 3.561 Å in r²SCAN+rVV10), with close-packed rows along x, and its lowest 32 atoms are held. The added element's arrangement is a chosen model, p(2×2), and wasn't compared with others, such as mixed, clustered or misfitted ones. The clean slab was relaxed in each semilocal method, also from one random shake, which found nothing lower by over 0.02 eV. No other reconstruction was tried, whatever the real face does.", "method": {"r²SCAN+rVV10": "Plane-wave PAW in the DFT code, with a cutoff of 510 eV (the middle of a smooth one), 3 × 3 k-points centred on Γ, Gaussian smearing of 0.15 eV extrapolated to zero, and a dipole correction. Spin is collinear, with a free moment. Each site and saddle is converged to 0.03 eV/Å on DFT's own forces, and each saddle's DFT curvature along its path is negative or nearly zero, unless a doubt says otherwise. Forces had an SCF tolerance of 1e-6 eV an atom, which is looser than the default. Each energy had the default, and the program's search for lower electronic states.", "PBEsol": "Converged in the same way at its own lattice constant (+0.1%), with a cutoff of 420 eV. Its points began at r²SCAN+rVV10's, and it had no search of its own for other sites or paths.", "RPBE": "Converged in the same way at its own lattice constant (+3.2%), with a cutoff of 420 eV. Its points began at r²SCAN+rVV10's, and it had no search of its own for other sites or paths.", "search": "The learned potential PET-OMat-S v1.0.0, corrected to this case's 30 r²SCAN+rVV10 points, proposed the structures. From 9 unlike places it found 1 site and traced 2 paths between sites, and 5 exchanges with one surface atom, of which DFT followed the lowest if it came within about 0.6 eV of the hops. Every energy here is DFT's, but which sites a saddle joins, and the stability of each point in other directions, rest on that corrected potential.", "left_out": "The energies have no zero-point or thermal part, and no spin–orbit coupling. The cell is neutral, and the surface has no defects but those named."}, "known_errors": ["No measurement on a strained, capped, alloyed or partly covered metal was compared. Against 87 measured barriers on flat faces, mostly of metals, r²SCAN+rVV10's median error is 26% (0.08 eV), more often too high than too low, which misses our mark of 20%. Between cases that share an adatom or a substrate and differ by over 0.1 eV, it has the right order in 169 of 186 pairs, with a mean error of 47% of the mean difference. The measurements have errors too, and those of different laboratories sometimes differ severalfold. On the 67 that all three have, the median errors are 25% in r²SCAN+rVV10, 26% in PBEsol and 19% in RPBE.", "Against 26 measured adsorption energies of metal atoms, nearly all on metals, r²SCAN+rVV10's median error is 26% (0.53 eV; always guessing the measured median gives 15%), and it binds too strongly in 21. That misses our mark of 10%.", "A harder search from other starts, begun on another potential, was made for 24 random cases of this sort. It changed none of 31 barriers by over 0.03 eV, and 2 more had a value in only one of the searches. Rearranged structures are only met by chance, and it met one over 0.1 eV below the usual search's lowest in 1 of those cases. In one its lowest site was 1.6 eV (20%) higher.", "In 15 random cases on flat metals, two more layers with a finer k-mesh and more vacuum changed barriers by a mean of 0.01 eV (2% of their mean size) and at most 0.03 eV, and adsorption energies by a mean of 0.04 eV (1% or less of their mean size) and at most 0.14 eV. In 1 case the larger cell gave no barrier. In one more the two cells' lowest sites were unlike structures, 2.8 eV apart.", "In 11 random cases on flat metals, a wider cell changed barriers by a mean of 0.01 eV (3% of their mean size) and at most 0.07 eV, and adsorption energies by a mean of 0.04 eV (1% of their mean size) and at most 0.11 eV. In one more the two cells' lowest sites were unlike structures, 1.1 eV apart."], "meanings": "An adsorption energy is from the clean slab and the free atom, and is negative where the atom binds. A barrier for hopping is the highest saddle on the lowest route that was found from the adatom's lowest site to a copy of it, less that site's energy. A structure counts as rearranged, and not as a site, if an atom of the slab has left its place, or if the adatom lies over 2 Å below where it would touch the slab from above (by covalent radii).", "energies_eV": {"barrier for hopping, in the easiest direction": {"r²SCAN+rVV10": 0.643, "PBEsol": 0.764, "RPBE": 0.568}, "adsorption energy": {"r²SCAN+rVV10": -3.432, "PBEsol": -3.718, "RPBE": -2.637}}, "not_found": ["The barrier for exchange with a surface atom isn't given in r²SCAN+rVV10, PBEsol and RPBE, as r²SCAN+rVV10's lowest route slides a whole endless row of the surface, which only so small a cell allows. That route's top lies 0.92, 0.76 and 0.72 eV above the site."], "agreement_between_methods": ["The barrier for hopping spans 0.196 eV among these 3 methods, or 30% of their mean size.", "The adsorption energy spans 1.081 eV among these 3 methods, or 33% of their mean size.", "They agree on the sign of each energy that more than one of them gives."], "rates_per_second": {"about": "At 25, 100, 250 and 400 °C, for crossing one copy of that saddle from the site that its barrier counts from, by transition-state theory with no tunnelling or recrossing. Every method takes r²SCAN+rVV10's prefactors, which treat the adatom alone, on a held slab, as a quantum harmonic oscillator. The prefactors haven't been checked against measurements, and an error of 0.1 eV in a barrier changes a rate 49-fold at 25 °C and 5.6-fold at 400 °C.", "hopping, in the easiest direction": {"prefactor": "3.9e12, 3.9e12, 3.8e12, 3.8e12 (from vibrations of 3.6, 4.2 and 5.4 THz at the site, and 3.5 and 6.0 THz across the saddle)", "r²SCAN+rVV10": "5.2e1, 8.0e3, 2.5e6, 5.9e7", "PBEsol": "4.7e-1, 1.9e2, 1.7e5, 7.3e6", "RPBE": "9.7e2, 8.2e4, 1.3e7, 2.1e8", "fastest_over_slowest": "2.1e3, 4.4e2, 77, 29"}}, "routes_in_r²SCAN+rVV10": {"barrier for hopping, in the easiest direction": "Routes of this height span the whole plane. On the corrected potential one of them has 2 moves, of 2.3 and 2.7 Å, and advances by (-5.0, 0.0) Å."}, "sites_and_saddles_in_r²SCAN+rVV10": {"lowest site": {"place": "a fourfold hollow", "nearest_neighbours_A": "1 Cu at 2.38, 2 Cu at 2.43, 1 Pd at 2.49", "height_over_the_clean_slab's_outermost_atom_A": 1.54, "most_displaced_atom_of_the_slab": "Cu, by 0.06 Å", "adatom's_Bader_charge_e": 0.23, "adatom's_Hirshfeld_moment_muB": 2.16, "cell's_moment_muB": 2.22, "change_in_the_work_function_eV": -0.29, "atoms_around_the_adatom_A": "Co 0.00 0.00 0.00; Cu 1.21 -1.20 -1.66; Cu -1.37 -1.16 -1.63; Cu 1.17 1.38 -1.63; Pd -1.39 1.40 -1.52; Cu -0.09 0.10 -3.41; Cu -0.09 -2.42 -3.42; Cu 2.42 0.10 -3.41"}, "saddle of the hop": {"energy_over_the_lowest_site_eV": 0.643, "place": "0.3 Å from a bridge", "nearest_neighbours_A": "1 Cu at 2.30, 1 Pd at 2.42", "height_over_the_clean_slab's_outermost_atom_A": 1.82, "most_displaced_atom_of_the_slab": "Cu, by 0.13 Å", "adatom's_Bader_charge_e": 0.25, "adatom's_Hirshfeld_moment_muB": 2.22, "cell's_moment_muB": 2.24, "change_in_the_work_function_eV": -0.42, "adatom's_rough_share_of_the_motion_along_the_path": 0.94, "atoms_around_the_adatom_A": "Co 0.00 0.00 0.00; Cu 0.00 -1.01 -2.06; Pd 0.00 1.56 -1.85; Cu -2.47 -0.97 -1.89; Cu 2.48 -0.97 -1.89; Cu 2.50 1.54 -1.89; Cu -2.51 1.54 -1.89; Pd 0.00 -3.50 -1.81; Cu 1.28 0.29 -3.73; Cu -1.28 0.29 -3.73"}, "saddle of the exchange, whose barrier isn't given": {"nearest_neighbours_A": "1 Cu at 2.25, 1 Cu at 2.32, 1 Cu at 2.34, 1 Pd at 2.61, 1 Pd at 2.68", "height_over_the_clean_slab's_outermost_atom_A": 1.07, "most_displaced_atom_of_the_slab": "Cu, by 1.96 Å, with its neighbours 1 Co at 2.25, 1 Cu at 2.29, 1 Cu at 2.30, 1 Pd at 2.59, 1 Pd at 2.62, 1 Cu at 2.65 Å", "adatom's_Bader_charge_e": 0.24, "adatom's_Hirshfeld_moment_muB": 2.11, "cell's_moment_muB": 2.28, "change_in_the_work_function_eV": -0.06, "adatom's_rough_share_of_the_motion_along_the_path": 0.31, "atoms_around_the_adatom_A": "Co 0.00 0.00 0.00; Cu 2.25 0.02 -0.15; Cu -1.38 1.40 -1.23; Cu -1.47 -1.36 -1.20; Pd 1.11 -2.21 -0.84; Pd 1.14 2.29 -0.82; Cu -0.05 0.00 -2.76; Cu 2.39 0.02 -2.79; Cu -0.12 -2.51 -3.01; Cu -2.60 0.02 -2.95; Cu -0.10 2.55 -3.01; Cu -1.17 -3.78 -1.18; Cu 3.70 1.43 -1.22; Cu 3.76 -1.36 -1.21; Cu -1.19 3.82 -1.20"}, "end of the exchange": {"nearest_neighbours_A": "1 Cu at 2.43, 1 Cu at 2.51, 1 Pd at 2.51, 1 Cu at 2.54, 2 Cu at 2.55, 1 Pd at 2.55, 1 Cu at 2.56, 1 Cu at 2.57", "height_over_the_clean_slab's_outermost_atom_A": -0.05, "most_displaced_atom_of_the_slab": "Cu, by 2.47 Å, with its neighbours 1 Cu at 2.36, 1 Cu at 2.41, 1 Co at 2.43, 1 Pd at 2.49 Å", "place": "in the place of the atom that it pushed out", "adatom's_Bader_charge_e": 0.27, "adatom's_Hirshfeld_moment_muB": 1.96, "cell's_moment_muB": 2.04, "change_in_the_work_function_eV": -0.19, "atoms_around_the_adatom_A": "Co 0.00 0.00 0.00; Cu 1.41 1.19 1.59; Cu -2.51 0.01 -0.08; Pd -0.01 -2.51 0.06; Cu -1.25 -1.24 -1.83; Cu 1.27 -1.24 -1.83; Cu -1.25 1.26 -1.83; Pd -0.01 2.55 0.07; Cu 1.27 1.27 -1.82; Cu 2.57 -0.02 -0.07; Cu -2.52 -2.50 -0.07; Cu 2.51 -2.51 -0.06; Cu -2.51 2.52 -0.07; Cu 2.53 2.55 -0.04; Cu 0.01 0.01 -3.61"}}, "clean_surface": {"work_function_eV": {"r²SCAN+rVV10": 4.77, "PBEsol": 4.82, "RPBE": 4.49}, "top_layer's_d_band_centre_from_the_Fermi_level_eV": {"r²SCAN+rVV10": {"Cu": -2.41, "Pd": -2.31}}}, "free_atom": {"moment_muB": {"r²SCAN+rVV10": 3.0, "PBEsol": 3.0, "RPBE": 3.0}}, "run_times": ["r²SCAN+rVV10 relaxation of a bulk metal in the DFT code (1 atoms): 8 s on 8 vCPUs (AMD EPYC).", "r²SCAN+rVV10 relaxation of a clean slab (80 atoms): 378 s on 16 vCPUs (AMD EPYC).", "search for sites and paths on the learned potential PET-OMat-S v1.0.0 (81 atoms): 160 s on 8 vCPUs (Intel Xeon).", "r²SCAN+rVV10 single points that steer the search in the DFT code, 9 runs (81 atoms): 16 to 28 s each on one H100.", "search for sites and paths on the learned potential PET-OMat-S v1.0.0, corrected to the DFT points so far, 3 runs (81 atoms): 163 to 345 s each on 8 vCPUs (AMD EPYC, Intel Xeon).", "r²SCAN+rVV10 points that settle a minimum, and its search for lower states, in the DFT code, 2 runs (81 atoms): 41 to 45 s each on one H100.", "r²SCAN+rVV10 points that settle a saddle, and its search for lower states, in the DFT code, 2 runs (81 atoms): 57 to 576 s each on one H100.", "r²SCAN+rVV10 single point of a clean slab, with the search for lower states, in the DFT code (80 atoms): 30 s on one H100.", "r²SCAN+rVV10 states of a free atom in the DFT code (1 atoms): 152 s on 8 vCPUs (AMD EPYC).", "r²SCAN+rVV10 single points for the adatom's vibrations in the DFT code, 2 runs (81 atoms): 55 to 57 s each on one H100.", "PBEsol relaxation of a bulk metal in the DFT code (1 atoms): 7 s on 8 vCPUs (AMD EPYC).", "PBEsol relaxation of a clean slab, 2 runs (80 atoms): 24 to 268 s each on 16 vCPUs (AMD EPYC, Intel Xeon).", "PBEsol single point of a clean slab, with the search for lower states, in the DFT code (80 atoms): 751 s on 16 vCPUs (Intel Xeon).", "PBEsol states of a free atom in the DFT code (1 atoms): 26 s on 8 vCPUs (AMD EPYC).", "PBEsol points that settle a minimum, and its search for lower states, in the DFT code (81 atoms): 50 s on one H100.", "PBEsol points that settle a saddle, and its search for lower states, in the DFT code, 2 runs (81 atoms): 43 to 66 s each on one H100.", "RPBE relaxation of a bulk metal in the DFT code (1 atoms): 6 s on 8 vCPUs (AMD EPYC).", "RPBE relaxation of a clean slab, 2 runs (80 atoms): 19 to 389 s each on 16 vCPUs (AMD EPYC).", "RPBE single point of a clean slab, with the search for lower states, in the DFT code (80 atoms): 253 s on 16 vCPUs (AMD EPYC).", "RPBE states of a free atom in the DFT code (1 atoms): 30 s on 8 vCPUs (AMD EPYC).", "RPBE points that settle a minimum, and its search for lower states, in the DFT code (81 atoms): 71 s on one H100.", "RPBE points that settle a saddle, and its search for lower states, in the DFT code, 2 runs (81 atoms): 51 to 174 s each on one H100."]}